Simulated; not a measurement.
{"title": "an adsorbed WBr₄ taking Br from the terrace, and leaving as WBr₅, on W(110) with 4 Br on the cell's terrace", "sort": "a metal adatom's uptake of a ligand, and its desorption", "process": "chemical etching, by neutral molecules or atoms in a vacuum, with no ions, light or solvent", "equation": "*WBr₄ + *Br → WBr₅(g)", "notation": "A star marks an atom or group that is bound to the metal, and (g) one molecule in the gas. The adatom is written with every ligand that touches it, whether or not that also touches the terrace.", "surface": "W(110), with one W adatom as *WBr₄, and 4 further Br on the terrace in each cell (3.5 per nm²). A learned potential relaxed 240 arrangements, and DFT 3 of the lowest that have just those ligands on the adatom, a further Br near it and a whole terrace. The lowest that kept those ligands and the terrace in DFT is used, and another form may be lower.", "series": [{"series": "A metal's adatom takes a ligand from the terrace and desorbs (the element that it takes: Br; the atoms of that element that it already has: 4; its other ligands, which are O atoms: 0; the atoms of that element on the cell's terrace: 4)", "what_changes": "the metal and its face", "here": "W on W(110)"}, {"series": "A metal's adatom takes a ligand from the terrace and desorbs (the metal and its face: W on W(110); the atoms of that element that it already has: 4; its other ligands, which are O atoms: 0; the atoms of that element on the cell's terrace: 4)", "what_changes": "the element that it takes", "here": "Br"}, {"series": "A metal's adatom takes a ligand from the terrace and desorbs (the metal and its face: W on W(110); the element that it takes: Br; its other ligands, which are O atoms: 0; the atoms of that element on the cell's terrace: 4)", "what_changes": "the atoms of that element that it already has", "here": 4}, {"series": "A metal's adatom takes a ligand from the terrace and desorbs (the metal and its face: W on W(110); the element that it takes: Br; the atoms of that element that it already has: 4; its other ligands, which are O atoms: 0)", "what_changes": "the atoms of that element on the cell's terrace", "here": 4}], "method": {"slab": "The slab was cut from the bulk crystal, with 4 atomic layers. The lowest 2 are held at the bulk's places. For this record DFT relaxed all but the 32 held atoms of the slab's 73 (W₆₅Br₈), in a periodic cell of 10.95 by 10.95 Å at 109° (1.13 nm²) that is 25 Å high.", "dft": "Plane-wave PAW DFT, with a cutoff of 510 eV (around which the plane waves fade out), a 3×3 mesh of k-points centred on Γ, Gaussian smearing of 0.2 eV and a dipole correction. Each gas is one molecule in a box, at the same cutoff. Structures were converged on r²SCAN+rVV10's own forces, to 0.03 eV/Å unless a doubt says otherwise, by our optimiser, in which a learned potential only chooses the next point. Each energy is then a single point with a search for lower electronic states, magnetic ones included. The values in rev-vdW-DF2 and RPBE are such single points on r²SCAN+rVV10's structures, and not those methods' own minima or saddles. RPBE has no dispersion term, so can put a state that dispersion binds, as it does a large adsorbed molecule, far too high.", "search": "Paths were searched with the potential PET-MAD (PET-MAD-S 1.6, learned from r²SCAN without spin), with D3(BJ) added. From 2 choices of reacting atoms it relaxed 376 poses with the bonds half made, tried to climb from 8 of them to saddles, and drove the bonds from 40 other starts, and found 34 paths, repeats included. The choices were of these sorts: with Br pulled along the terrace; with Br pulled off the terrace. One of the lowest paths was then tried in DFT. Each saddle has a negative curvature in DFT, and was followed down on both sides. A lower path, or another reaction altogether, may exist. Beside those counts, a second search from 41 new starts, with another learned potential, offered DFT one further path. The path that is given came from it. A further search with the first potential set a terrace's Br down all around the group, and pulled it in from 1 place where it came to rest. That gave no path, or none that looked clearly better, for DFT to follow.", "zero_point_terms": "They are harmonic, from the vibrations of 9 atoms at and around the reacting bonds, with all the others held.", "warnings": "The optimiser's points go through the program's interface for dynamics, which can warn of a trajectory's energy whenever the search jumps to an unrelated structure. A real change of electronic state at a given structure shows against its single point, and is then listed as a doubt."}, "known_errors": ["This sort of step hasn't been checked against measurements. In a related check of 14 measured bonds of H, O, Cl and I atoms to metals, r²SCAN+rVV10 overbound by a mean 12% (28% in the four with a halogen), where RPBE erred by 5%.", "In 25 such steps whose site and path were searched again, from other seeds and harder, the barrier moved by a mean 0.09 eV (16%). It fell by 0.1 to 0.2 eV in four, and rose by 0.1 to 0.5 eV in six. ", "Energies are electronic ones, extrapolated to no smearing, with no zero-point, thermal or entropy terms and no spin–orbit coupling. They hold for this slab and coverage, and the slab's size wasn't varied for this case.", "The adatom stands for one that a step edge, an ion or earlier etching has supplied, and the cost of making it isn't included. Real metals often etch through a thicker reacted layer, or as dimers and trimers, which weren't calculated."], "doubts": ["The leaving molecule has an open shell, for which semilocal DFT without spin–orbit coupling is less sure. That bears only on the energies to the gas.", "Some of these results are doubtful; see the notes after them."], "reacting_bonds": {"mechanism_searched": "The adatom binds one more Br, which may also stay bound to the terrace. The path ends at the adsorbed WBr₅, if that has a minimum, and the desorption is then given only as an energy.", "bonds_to_form": ["W65–Br71"], "bonds_free_to_break_or_stay": ["W64–Br71", "W63–Br71", "W52–Br71"]}, "outcome": "One saddle was found on the path. The step's largest rise is from the surface before the step to the products apart. Another ligand's bond also changes on the way, so the path isn't that of this uptake alone. The barrier counts from before a move of 2.4 Å to the path's start, whose own saddle wasn't located. At the path's end the new ligand is on 1 terrace atom.", "values": [{"quantity": "barrier, on a path with further reactions", "definition": "The energy of the saddle less that of the surface before the step. The path itself starts 0.79 eV above the latter, and no barrier between those two was calculated.", "eV": {"r²SCAN+rVV10": 1.12, "rev-vdW-DF2": 1.08, "RPBE": 0.81}, "agreement": "The slab's 2 methods with dispersion span 0.04 eV, or 4% of r²SCAN+rVV10's value.", "zero_point_term_to_add_eV": {"r²SCAN+rVV10": 0.0}}, {"quantity": "reverse barrier, with further reactions", "definition": "The energy of the saddle less that of the path's end. It isn't that of the equation as written, since other bonds have changed too (in the path's end, W65–Br66 parted).", "eV": {"r²SCAN+rVV10": 0.33, "rev-vdW-DF2": 0.27, "RPBE": 0.2}, "agreement": "The slab's 2 methods with dispersion span 0.06 eV, or 18% of r²SCAN+rVV10's value.", "zero_point_term_to_add_eV": {"r²SCAN+rVV10": 0.0}}, {"quantity": "largest rise", "definition": "Each method's own largest rise from one state to a later one, between the reactants and the products, among the states that it calculated. In r²SCAN+rVV10 it's from the surface before the step to the products apart.", "eV": {"r²SCAN+rVV10": 7.24, "rev-vdW-DF2": 6.74, "RPBE": 4.01}, "agreement": "The slab's 2 methods with dispersion span 0.50 eV, or 7% of r²SCAN+rVV10's value.", "zero_point_term_to_add_eV": {"r²SCAN+rVV10": -0.02}}, {"quantity": "reaction energy", "definition": "The energy of the products apart less that of the surface before the step. It's negative where the step releases energy. The surface after is the lowest of 3 relaxed forms.", "eV": {"r²SCAN+rVV10": 7.24, "rev-vdW-DF2": 6.74, "RPBE": 4.01}, "agreement": "The slab's 2 methods with dispersion agree on the sign, and span 0.50 eV, or 7% of r²SCAN+rVV10's value. RPBE, without dispersion, has the same sign as r²SCAN+rVV10.", "zero_point_term_to_add_eV": {"r²SCAN+rVV10": -0.02}}, {"quantity": "reaction energy before anything leaves, with further reactions", "definition": "The energy of the path's end less that of the surface before the step. The path's end may not be the adsorbed product's lowest form. It isn't that of the equation as written, since other bonds have changed too (in the path's end, W65–Br66 parted).", "eV": {"r²SCAN+rVV10": 0.79, "rev-vdW-DF2": 0.81, "RPBE": 0.61}, "agreement": "The slab's 2 methods with dispersion agree on the sign, and span 0.02 eV, or 3% of r²SCAN+rVV10's value. RPBE, without dispersion, has the same sign as r²SCAN+rVV10.", "zero_point_term_to_add_eV": {"r²SCAN+rVV10": 0.0}}, {"quantity": "desorption energy of what leaves, with further reactions", "definition": "The energy of the products apart less that of the path's end. It includes the surface's relaxation afterwards, and no barrier to it was searched for. The path's end may not be the adsorbed product's lowest form. It isn't that of the equation as written, since other bonds have changed too (in the path's end, W65–Br66 parted).", "eV": {"r²SCAN+rVV10": 6.45, "rev-vdW-DF2": 5.93, "RPBE": 3.4}, "agreement": "The slab's 2 methods with dispersion agree on the sign, and span 0.52 eV, or 8% of r²SCAN+rVV10's value. RPBE, without dispersion, has the same sign as r²SCAN+rVV10.", "zero_point_term_to_add_eV": {"r²SCAN+rVV10": -0.02}}, {"quantity": "reaction energy to the lowest adsorbed product found", "definition": "The energy of the lowest adsorbed product found, less that of the surface before the step. It came from a later check, which compared the minima that DFT had already met with any new ones that a learned potential proposed and DFT relaxed. No path to it is given. In it the adatom is on 3 terrace atoms, and has Br at 2.58 Å (clear of the terrace), Br at 2.61 Å (on 1 terrace atom), Br at 2.62 Å (on 1 terrace atom), Br at 2.69 Å (on 2 terrace atoms) and Br at 2.71 Å (on 2 terrace atoms).", "eV": {"r²SCAN+rVV10": 0.61, "rev-vdW-DF2": 0.58, "RPBE": 0.37}, "agreement": "The slab's 2 methods with dispersion agree on the sign, and span 0.03 eV, or 5% of r²SCAN+rVV10's value. RPBE, without dispersion, has the same sign as r²SCAN+rVV10."}, {"quantity": "desorption energy from the lowest adsorbed product found", "definition": "The energy of the products apart less that of this adsorbed product. No barrier to it was searched for.", "eV": {"r²SCAN+rVV10": 6.63, "rev-vdW-DF2": 6.16, "RPBE": 3.64}, "agreement": "The slab's 2 methods with dispersion agree on the sign, and span 0.47 eV, or 7% of r²SCAN+rVV10's value. RPBE, without dispersion, has the same sign as r²SCAN+rVV10."}], "notes": ["In the surface after the step the other adsorbed Br atoms are in the lowest arrangement that was relaxed for this record, so the energies to the gas include their rearranging.", "The first search's path had its top at +1.12 eV from the surface before the step in r²SCAN+rVV10, and a saddle at which none of the step's bonds was clearly changing. So the search was repeated from another seed. That gave no path, so this record gives the first."], "states": {"about": "All of these are r²SCAN+rVV10's, unless a key names another method. An atom's number is its place in the cell, and a bonded neighbour is any atom within about 1.3 times the sum of the covalent radii, which at a saddle can be a mere contact. Energies count from the surface before the step, with any arriving gas far away. An imaginary wavenumber is from DFT's curvature along a direction that the optimiser's model gave, so its size is a lower limit. Atoms' moments are Hirshfeld's. Where a molecule has no bound empty level, its LUMO is a state of its box. A d band's centre is taken from 10 eV below the Fermi level to 5 eV above. The dipole is the whole cell's, and is positive where its positive end is on top.", "in_order": [{"state": "the surface before the step", "is": "a minimum", "energy_eV": 0.0, "lengths_Å": {"W65–Br71": 5.15, "W64–Br71": 2.67, "W63–Br71": 2.71, "W52–Br71": 2.73}, "bonded_neighbours_Å": {"W52": "10 W at 2.67 to 3.16, Br71 2.73", "W63": "10 W at 2.67 to 3.18, Br71 2.71", "W64": "Br71 2.67, 10 W at 2.67 to 3.20", "W65": "Br66 2.53, Br67 2.55, Br68 2.57, Br69 2.74, W50 2.60, W61 2.65, W62 2.95, W49 3.09", "Br71": "W64 2.67, W63 2.71, W52 2.73"}, "bader_charges_e": {"W52": 0.12, "W63": 0.14, "W64": 0.15, "W65": 0.74, "Br71": -0.53}, "work_function_eV": 4.32, "d_band_centres_from_the_fermi_level_eV": {"W52": -0.36, "W63": -0.37, "W64": -0.42, "W65": -0.64}, "dipole_e_Å": 0.48}, {"state": "the path's start", "is": "a minimum", "energy_eV": 0.79, "lengths_Å": {"W65–Br71": 3.18, "W64–Br71": 2.7, "W63–Br71": 3.99, "W52–Br71": 2.63}, "other_bonds_since_the_reactants": "W49–Br71, W54–Br69, W56–Br73, W57–Br68, W59–Br70 and W63–Br70 formed, and W49–Br67, W51–Br69, W54–Br70 and W57–Br72 parted"}, {"state": "the saddle", "is": "a saddle", "energy_eV": 1.12, "lengths_Å": {"W65–Br71": 2.6, "W64–Br71": 3.7, "W63–Br71": 5.29, "W52–Br71": 3.47}, "angles_deg": {"W64–Br71–W65": 90, "W63–Br71–W65": 118, "W52–Br71–W65": 119}, "imaginary_wavenumber_per_cm": 10, "bonded_neighbours_Å": {"W52": "10 W at 2.65 to 3.18", "W63": "10 W at 2.66 to 3.18", "W64": "10 W at 2.63 to 3.14", "W65": "Br67 2.59, Br71 2.60, Br66 2.63, Br68 2.70, Br69 2.70, W50 2.66, W61 2.68, W62 3.00, W49 3.06", "Br71": "W65 2.60, W49 2.61"}, "bader_charges_e": {"W52": 0.03, "W63": 0.03, "W64": 0.01, "W65": 0.93, "Br71": -0.47}, "moments_muB": {"cell": 0.35, "W52": 0.0, "W63": 0.0, "W64": 0.0, "W65": 0.32, "Br71": 0.01}, "work_function_eV": 5.26, "dipole_e_Å": -0.11, "other_bonds_since_the_reactants": "W49–Br71, W54–Br69, W56–Br73, W57–Br68 and W59–Br70 formed, and W49–Br67, W51–Br69, W54–Br70 and W57–Br72 parted"}, {"state": "the path's end", "is": "a minimum", "energy_eV": 0.79, "lengths_Å": {"W65–Br71": 2.56, "W64–Br71": 3.58, "W63–Br71": 5.29, "W52–Br71": 3.66}, "bonded_neighbours_Å": {"W52": "10 W at 2.66 to 3.14, Br72 2.83", "W63": "Br66 2.63, 10 W at 2.67 to 3.19", "W64": "10 W at 2.65 to 3.17", "W65": "Br67 2.52, Br71 2.56, Br69 2.71, Br68 2.74, W50 2.61, W61 2.71, W62 2.79, W49 3.14", "Br71": "W65 2.56, W49 2.69"}, "bader_charges_e": {"W52": 0.11, "W63": 0.14, "W64": 0.03, "W65": 0.83, "Br71": -0.48}, "work_function_eV": 4.97, "dipole_e_Å": 0.07, "other_bonds_since_the_reactants": "W49–Br71, W51–Br66, W52–Br72, W54–Br69, W57–Br68, W59–Br70 and W63–Br66 formed, and W49–Br67, W51–Br69, W54–Br70, W57–Br72 and W65–Br66 parted"}, {"state": "the surface after the step", "is": "a minimum", "bonded_neighbours_Å": {"W52": "10 W at 2.67 to 3.20, Br73 2.70", "W63": "10 W at 2.65 to 3.20, Br73 2.70", "W64": "Br73 2.63, 10 W at 2.64 to 3.20"}, "bader_charges_e": {"W52": 0.08, "W63": 0.07, "W64": 0.12}, "work_function_eV": 4.43, "dipole_e_Å": 0.41}, {"state": "the leaving gas", "is": "a molecule of WBr₅", "lengths_Å": {"W65–Br71": 2.46}, "bonded_neighbours_Å": {"W65": "Br67 2.38, Br68 2.39, Br69 2.39, Br66 2.46, Br71 2.46", "Br71": "W65 2.46"}, "bader_charges_e": {"W65": 1.9, "Br71": -0.42}, "moments_muB": {"molecule": 1.0, "W65": 0.78}, "homo_lumo_gap_eV": {"r²SCAN+rVV10": 0.51}}]}, "structures": {"about": "Positions in Å of the reacting groups and the atoms that hold them, with the vacuum along +z. The minima and saddles are r²SCAN+rVV10's. The slab is periodic in its plane, so two bonded atoms may be printed a cell apart.", "the path's start": "W49 3.60 5.17 12.72; W50 2.79 7.79 12.66; W51 1.81 10.34 12.61; W52 4.58 2.54 12.64; W54 5.50 7.69 12.66; W57 -1.82 5.22 12.69; W61 0.86 5.13 12.65; W62 0.12 7.76 12.72; W63 -0.90 10.31 12.64; W64 1.81 2.58 12.62; W65 1.98 6.23 14.73; Br66 0.58 8.29 15.32; Br67 2.35 5.70 17.16; Br68 -0.39 4.93 15.05; Br69 4.21 7.79 15.02; Br71 3.26 3.32 14.77", "the saddle": "W49 3.58 5.13 12.71; W50 2.78 7.79 12.66; W51 1.83 10.35 12.60; W52 4.55 2.56 12.62; W54 5.48 7.70 12.68; W57 -1.83 5.21 12.67; W61 0.87 5.12 12.67; W62 0.06 7.78 12.69; W63 -0.89 10.34 12.63; W64 1.82 2.55 12.60; W65 1.80 6.50 14.77; Br66 0.15 8.51 15.19; Br67 1.77 6.54 17.36; Br68 -0.44 5.02 15.05; Br69 4.04 7.98 15.04; Br71 3.46 4.56 15.25", "the path's end": "W49 3.53 5.15 12.72; W50 2.79 7.78 12.65; W51 1.84 10.33 12.62; W52 4.55 2.60 12.64; W54 5.47 7.68 12.69; W57 -1.85 5.21 12.66; W61 0.86 5.11 12.66; W62 0.05 7.74 12.72; W63 -0.93 10.37 12.64; W64 1.85 2.57 12.61; W65 1.67 6.68 14.72; Br66 0.38 9.58 14.78; Br67 1.30 7.20 17.17; Br68 -0.56 5.13 15.02; Br69 4.03 7.97 15.06; Br71 3.04 4.60 15.31"}, "notes_on_the_results": {"doubts": ["The path's start lies 0.79 eV above the surface before the step. No path up to it was converged, so a higher saddle may lie there.", "The single point of the lowest adsorbed product has a force of 0.16 eV/Å, where the run that made its structure had 0.03. That run had no spin, and the single point has moments.", "By the path's end, W65–Br66 parted too. The equation doesn't show that, and the energies include it.", "At the saddle none of the step's own bonds is clearly forming or breaking: each is either well beyond a bond's length or little changed by the unstable mode, in which Br66 moves most. So it's either a very loose saddle or that of another motion on the way, such as a group's turning. Values that rest on it are this path's, and a better path may lie lower.", "The single point of the saddle has a force of 0.14 eV/Å, where the run that made its structure had 0.02. That run had no spin, and the single point has moments."]}, "run_times": ["search for an adatom's site with the learned potential PET-MAD and D3(BJ), 2 runs (73 atoms): 397 to 635 s each on 16 vCPUs (AMD EPYC).", "r²SCAN+rVV10 relaxation, with the learned potential PET-MAD choosing the steps, 17 runs (67 to 73 atoms): 97 to 3,111 s each on 16 vCPUs (AMD EPYC, Intel Xeon, Intel Xeon 6975P-C).", "r²SCAN+rVV10 single point, with a search for lower electronic states, 20 runs (67 to 73 atoms): 475 to 6,002 s each on 16 vCPUs (AMD EPYC, AMD EPYC 9755, Intel Xeon).", "r²SCAN+rVV10 relaxations of a molecule in the DFT code, from several shapes and spins (6 atoms): 337 s on 8 vCPUs (AMD EPYC).", "starts for a second search with the learned potential PET-MAD and D3(BJ), 3 runs (73 atoms): 206 to 280 s each on 8 vCPUs (AMD EPYC).", "searches for saddles and their ends with a learned potential, and not DFT, 3 runs (73 atoms): 25 to 94 s each on one shared H100.", "search for the step's paths with the learned potential PET-MAD and D3(BJ), 3 runs (73 atoms): 1,457 to 2,227 s each on 16 vCPUs (AMD EPYC).", "single points on a second search's paths with the learned potential PET-MAD and D3(BJ) (73 atoms): 45 s on 4 vCPUs (Intel Xeon).", "r²SCAN+rVV10 search for saddles and their ends in the DFT code, with the learned potential PET-MAD choosing the steps, 2 runs (73 atoms): 1,295 to 31,643 s each on 16 vCPUs (AMD EPYC, Intel Xeon).", "relaxations with the learned potential PET-MAD and D3(BJ) (67 atoms): 153 s on 8 vCPUs (AMD EPYC).", "r²SCAN+rVV10 relaxation of a molecule in the DFT code, with the learned potential PET-MAD choosing the steps, 3 runs (6 atoms): 126 to 184 s each on 16 vCPUs (AMD EPYC, Intel Xeon).", "r²SCAN+rVV10 single point of a molecule in the DFT code, with a search for lower electronic states, 3 runs (6 atoms): 36 to 131 s each on 16 vCPUs (AMD EPYC, AMD EPYC 9755, Intel Xeon).", "rev-vdW-DF2 single point of a molecule in the DFT code, with a search for lower electronic states, 2 runs (6 atoms): 29 to 32 s each on 16 vCPUs (AMD EPYC, Intel Xeon).", "RPBE single point of a molecule in the DFT code, with a search for lower electronic states, 2 runs (6 atoms): 24 to 28 s each on 16 vCPUs (AMD EPYC, Intel Xeon).", "rev-vdW-DF2 single point, with a search for lower electronic states, 3 runs (67 to 73 atoms): 333 to 646 s each on 16 vCPUs (AMD EPYC, Intel Xeon).", "RPBE single point, with a search for lower electronic states, 3 runs (67 to 73 atoms): 416 to 1,198 s each on 16 vCPUs (Intel Xeon).", "rev-vdW-DF2 single points on 3 structures in the DFT code, with a search for lower electronic states (73 atoms): 653 s on 32 vCPUs (AMD EPYC).", "RPBE single points on 3 structures in the DFT code, with a search for lower electronic states (73 atoms): 719 s on 32 vCPUs (Intel Xeon).", "r²SCAN+rVV10 force constants by finite differences in the DFT code, 8 runs (6 to 73 atoms): 417 to 4,403 s each on 16 vCPUs (AMD EPYC, Intel Xeon).", "search for the lowest product with the learned potential PET-MAD and D3(BJ) (73 atoms): 91 s on 16 vCPUs (AMD EPYC).", "search for paths from an adatom's other sides with the learned potential PET-MAD and D3(BJ) (73 atoms): 867 s on 16 vCPUs (AMD EPYC).", "rev-vdW-DF2 single point, with a search for lower electronic states (73 atoms): 223 s on 32 vCPUs (AMD EPYC 9755).", "RPBE single point, with a search for lower electronic states (73 atoms): 184 s on 32 vCPUs (Intel Xeon 6975P-C)."]}